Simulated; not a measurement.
{"property": "formation energy and charge levels of a defect in a 2D semiconductor or insulator", "host": "monolayer MoTe₂ (2H)", "formula": "MoTe2", "defect": "an interstitial of Al inside the layer", "symbol": "Al_i", "series": ["Interstitials in monolayer MoTe₂, with what is put in changing", "Monolayers with Al as an interstitial, with the host changing"], "method": "Plane-wave PAW DFT in our DFT code, on a free-standing monolayer that repeats only in its plane, with no symmetry and no vibrations. r²SCAN+rVV10 made 110 rough relaxations in a cell of 36 sites at one k-point, from different sites, remade bonds, random moves and net spins, and from the lowest neutral shapes among 120 relaxations in the learned potential PET-MAD and in another. r²SCAN+rVV10 relaxed the lowest few at each charge in the main cell of 108 sites at Γ, and HSE06, which has no dispersion here, relaxed the lowest few of those, and each charge's shape at the next. r²SCAN+rVV10 also tried HSE06's lowest. rev-vdW-DF2 relaxed only r²SCAN+rVV10's lowest, or failing that HSE06's. Each of these three functionals has its own lattice, which is held. Forces were brought under 0.025 eV/Å. The charges from −2 to +2 were tried. The screened hybrid is a single point on HSE06's structure. It is r²SCAN with a share of exact exchange that follows the sheet's calculated screening, from 5% at short range to 100% at long range. Spin–orbit coupling is only in the values that name it, which are single points with any moment along the normal. Each listed charge's lowest state in the main cell was tested by our DFT code's search for lower electronic states. A charged cell is corrected to a lone defect by our own form of the dielectric-slab correction (after Komsa and others, Phys. Rev. X 4, 031044), with r²SCAN+rVV10's static polarisabilities and the far atoms' potentials. VASP 6.6.1 repeated r²SCAN+rVV10's structures as single points.", "lab_check_and_known_error": "This kind missed its lab check for levels, sites and ionisation energies, and passed it for the type of doping. The levels were measured by tunnelling in Mo and W dichalcogenides on substrates, while these sheets are free, and are themselves uncertain by 0.1 to 0.35 eV. With spin–orbit shifts added, HSE06's one-electron levels missed 21 measured depths by 0.30 eV on average (14% of the gap, against a mark of 10%), mostly by being shallower, and ordered 87% of clearly different pairs rightly. Its charge transition levels missed 12 by 0.29 eV (15%), the screened hybrid's by 0.27 (14%), and both ordered only 55% rightly. HSE06 had the measured type of doping in 24 of 26 cases, and the site, shape or spin in 10 of 14, some of them measured on thicker crystals, and two hosts' ionisation energies missed by 3% on average. Before doubtful measurements were set aside those were 25 of 29, 10 of 15 and, for three hosts, 6%. No formation energy was checked against a measurement. In r²SCAN+rVV10, and mostly in Mo and W dichalcogenides, a cell about twice as large moved formation energies and levels by 0.02 eV on average (under 1% of the mean energy or gap), though a shallow carrier's can move by 0.2. In that functional VASP repeated 49 formation energies to 0.02 eV on average (0.7% of their mean size), and 99 levels to under 0.01 eV (0.3% of the gap). In 59 cases from across this kind, a search with three times the starts found an HSE06 state that was over 0.1 eV lower (4% of a typical gap) at 10 of 195 charges, by up to 0.85 eV, though at none in a Mo or W dichalcogenide.", "definitions": "A defect counts as named while its guests stay near their sites and no other atom leaves its own by most of a bond. Other defects of the same atoms, such as swaps, weren't searched in full. Charge transition levels are thermodynamic, between the lowest shapes and spins found at each charge, and include the weakly screened energy of charging a sheet in vacuum. Of the band gaps, only the screened hybrid's and G₀W₀'s have that energy too, so a level just beyond another method's edge (a negative depth) can be inside a free sheet's gap. The screened hybrid's depths can be a few tenths of an eV too large, as its gap is mostly wider than G₀W₀'s and lacks spin–orbit coupling. A substrate or a dielectric would narrow the gap, and make donors and acceptors shallower. A carrier spreads over the cell if its mean weight on the outer half of the atoms is over 60% of that on all. A charge that is only such a carrier isn't counted, and a method that doesn't hold a charge has no value for its levels. A defect that is positive at mid-gap acts as a donor, and one that is negative as an acceptor, while a neutral one may still be a deep trap. There two charges are given where a level lies within 0.1 eV, and a neutral defect's spread carrier counts as given up. The screening length is 2π times the in-plane polarisability. One-electron levels are Kohn–Sham eigenvalues above that method's valence band, aligned by the far atoms with no charge correction. They're among the ten bands on either side of the last filled one, less those that spread over the cell. Without spin or spin–orbit coupling each holds two electrons. HSE06's solid reservoirs have r²SCAN+rVV10's cells, which are scaled to its own minimum unless they hold layers, chains or molecules. In a limit that is rich in one of the host's elements, the monolayer sets the other's, and no further compound is considered. A method in which the monolayer is unstable against its elements has no such limits. Heights count from the bent sheet, and nearest atoms are in Å from the defect's middle, with z along the normal. Moments are Hirshfeld's. A small v is a vacancy.", "notes": ["Al_i(+1) has another spin within 0.05 eV in HSE06, so its spin is undecided.", "In HSE06 the level to the charge +2 lies well inside the valence band, and isn't listed.", "In HSE06 the level to the charge -2 lies well inside the conduction band, and isn't listed."], "host_values": {"lattice_constants_Å": {"HSE06": [3.512], "r²SCAN+rVV10": [3.54], "rev-vdW-DF2": [3.538]}, "bonds_in_HSE06_Å": {"Mo–Te": [2.7]}, "band_gap_eV": {"HSE06": 1.57, "screened hybrid": 1.9, "r²SCAN+rVV10": 1.17, "rev-vdW-DF2": 1.11, "r²SCAN+rVV10 with spin–orbit coupling": 1.04, "G₀W₀ from r²SCAN, on HSE06's structure": 1.67}, "valence_band_from_the_vacuum_eV": {"HSE06": -5.22, "screened hybrid": -5.4, "r²SCAN+rVV10": -5.08, "rev-vdW-DF2": -5.08, "r²SCAN+rVV10 with spin–orbit coupling": -4.95}, "static_screening_length_in_r²SCAN+rVV10_Å": 67.6, "carriers_trapped_by_the_perfect_sheet": {"about": "In the same cells and methods, the sheet with no defect was searched for a pair of holes or of electrons that traps itself, from joined atoms and broken bonds, and in HSE06 for a single carrier, from a few distortions. A positive depth means that they are lower trapped than in the band, and a negative one that the state is metastable. No barrier to trapping was calculated, and none of this was checked against a measurement.", "states": [{"carriers": "an electron", "structure_in_HSE06": "No bond is made or broken. The largest moment is 0.78 μB, on Mo.", "transition": "(0/-1)", "below_the_conduction_band_eV": {"HSE06": -0.06, "screened hybrid": 0.02}}, {"carriers": "two electrons", "structure_in_HSE06": "No bond is made or broken. The largest moment is 0.80 μB, on Mo.", "transition": "(0/-2)", "below_the_conduction_band_eV": {"HSE06": -0.33, "screened hybrid": -0.24}}]}, "formation_energy_eV_per_formula_unit": {"HSE06": -1.0, "r²SCAN+rVV10": -0.66, "rev-vdW-DF2": -0.53}}, "formation_energy_when_neutral_eV": {"from fcc Al": {"HSE06": 1.51, "r²SCAN+rVV10": 1.66, "rev-vdW-DF2": 1.74, "r²SCAN+rVV10 in VASP": 1.69}}, "energy_released_as_the_free_neutral_atom_joins_the_sheet_eV": {"HSE06": 1.92, "r²SCAN+rVV10": 2.08, "rev-vdW-DF2": 1.61}, "charge_with_the_Fermi_level_at_mid_gap": {"HSE06": "0 or -1", "screened hybrid": "0 or -1", "r²SCAN+rVV10": "0", "rev-vdW-DF2": "0"}, "charges_stable_within_the_gap": {"HSE06": [1, 0, -1], "screened hybrid": [1, 0, -1]}, "charge_transition_levels": [{"transition": "(+1/0)", "from_the_vacuum_eV": {"HSE06": -4.96, "screened hybrid": -4.88, "r²SCAN+rVV10": -4.93, "rev-vdW-DF2": -4.99, "r²SCAN+rVV10 with spin–orbit coupling": -4.91, "r²SCAN+rVV10 in VASP": -4.93}, "above_the_valence_band_eV": {"HSE06": 0.25, "screened hybrid": 0.52, "r²SCAN+rVV10": 0.15, "rev-vdW-DF2": 0.09, "r²SCAN+rVV10 with spin–orbit coupling": 0.04}, "below_the_conduction_band_eV": {"HSE06": 1.31, "screened hybrid": 1.39, "r²SCAN+rVV10": 1.03, "rev-vdW-DF2": 1.02, "r²SCAN+rVV10 with spin–orbit coupling": 1.0}}, {"transition": "(0/-1)", "from_the_vacuum_eV": {"HSE06": -4.35, "screened hybrid": -4.37, "r²SCAN+rVV10": -4.33, "rev-vdW-DF2": -4.39, "r²SCAN+rVV10 with spin–orbit coupling": -4.29, "r²SCAN+rVV10 in VASP": -4.35}, "above_the_valence_band_eV": {"HSE06": 0.87, "screened hybrid": 1.03, "r²SCAN+rVV10": 0.74, "rev-vdW-DF2": 0.69, "r²SCAN+rVV10 with spin–orbit coupling": 0.65}, "below_the_conduction_band_eV": {"HSE06": 0.7, "screened hybrid": 0.87, "r²SCAN+rVV10": 0.43, "rev-vdW-DF2": 0.42, "r²SCAN+rVV10 with spin–orbit coupling": 0.39}}], "agreement_of_the_methods": "HSE06, r²SCAN+rVV10 and rev-vdW-DF2 agree on the sign of the formation energy from the elements, and span 0.23 eV, or 13% of the largest. HSE06, screened hybrid, r²SCAN+rVV10 and rev-vdW-DF2 agree on its charge at mid-gap, though a level lies close to there. From the vacuum, the 4 functionals' (+1/0) levels span 0.11 eV, or 7% of HSE06's gap. From the vacuum, the 4 functionals' (0/-1) levels span 0.06 eV, or 4% of HSE06's gap.", "states": [{"charge": 1, "method": "HSE06", "net_spin_μB": 2, "structure": "One Mo lies in the sheet's middle plane, in a hollow, with 2 Mo at 2.57 and 2.60 Å, 1 Al at 2.61 Å and 6 Te at 2.67 (×2), 2.75 (×2) and 2.81 (×2) Å. One Al lies 1.12 Å sideways from a site of Mo, with 4 Te at 2.59 (×2) and 2.75 (×2) Å and 3 Mo at 2.61, 2.66 and 2.83 Å. From it, that site's other neighbours are 2 Te at 3.78 Å.", "largest_moments_μB": ["Mo 0.74", "Mo 0.48", "Mo 0.42", "Mo 0.18", "Mo -0.14", "Mo -0.09", "Al 0.08"], "Bader_charges_e": ["Mo +0.30", "Al +1.81"], "one_electron_levels_in_the_gap_eV": {"HSE06": ["0.01: up, filled, 60% on Mo, 36% on Te", "1.15: up, empty, 66% on Mo, 32% on Te", "1.39: up, empty, 75% on Mo, 24% on Te", "1.50: up, empty, 66% on Mo, 33% on Te", "1.55: up, empty, 73% on Mo, 26% on Te", "0.82: down, empty, 57% on Mo, 35% on Te, 9% on Al", "1.07: down, empty, 72% on Mo, 26% on Te", "1.45: down, empty, 74% on Mo, 25% on Te", "1.56: down, empty, 66% on Mo, 33% on Te"], "r²SCAN+rVV10 with spin–orbit coupling": ["0.42: empty", "0.55: empty", "0.75: empty", "0.91: empty", "0.96 (×2): empty", "1.00: empty"]}, "charge_correction_eV": 0.66, "nearest_atoms": ["Mo 0.47 -1.21 0.00", "Al -0.47 1.21 0.00", "Mo 2.59 -2.67 0.00", "Te 0.42 2.77 1.86", "Te 0.42 2.77 -1.86", "Mo -1.69 -2.66 0.00", "Mo -1.47 3.68 0.00", "Te 2.35 -0.55 1.78", "Te 2.35 -0.55 -1.78", "Te -1.51 -0.58 1.80", "Te -1.51 -0.58 -1.80", "Te 0.44 -3.45 1.70", "Te 0.44 -3.45 -1.70", "Mo -3.23 0.61 0.00", "Te -3.18 2.61 1.81", "Te -3.18 2.61 -1.81", "Mo 2.20 3.73 0.00", "Mo 4.13 0.47 0.00"], "next_states_found": [{"higher_by_eV": {"HSE06": 0.03}, "net_spin_μB": 0, "structure": "One Mo lies in the sheet's middle plane, in a hollow, with 2 Mo at 2.57 and 2.60 Å, 1 Al at 2.61 Å and 6 Te at 2.67 (×2), 2.75 (×2) and 2.81 (×2) Å. One Al lies 1.12 Å sideways from a site of Mo, with 4 Te at 2.59 (×2) and 2.75 (×2) Å and 3 Mo at 2.61, 2.66 and 2.83 Å. From it, that site's other neighbours are 2 Te at 3.76 Å. Its moments are opposed (a broken-symmetry state), so this isn't a true gap between multiplets."}, {"higher_by_eV": {"HSE06": 0.21}, "net_spin_μB": 0, "structure": "One Mo lies in the sheet's middle plane, in a hollow, with 1 Al at 2.54 Å, 2 Mo at 2.57 and 2.59 Å and 6 Te at 2.66 (×2), 2.74 (×2) and 2.79 (×2) Å. One Al lies 1.00 Å sideways from a site of Mo, with 3 Mo at 2.54, 2.70 and 2.91 Å and 4 Te at 2.60 (×2) and 2.79 (×2) Å. From it, that site's other neighbours are 2 Te at 3.58 Å. Of the host's atoms, these have drawn together: Mo–Mo from 3.51 to 3.16 Å."}]}, {"charge": 0, "method": "HSE06", "net_spin_μB": 1, "structure": "One Mo lies in the sheet's middle plane, in a hollow, with 1 Al at 2.52 Å, 2 Mo at 2.58 Å and 6 Te at 2.69 (×2), 2.73 (×2) and 2.79 (×2) Å. One Al lies 0.95 Å sideways from a site of Mo, with 3 Mo at 2.52, 2.74 and 3.00 Å and 4 Te at 2.59 (×2) and 2.81 (×2) Å. From it, that site's other neighbours are 2 Te at 3.58 Å.", "largest_moments_μB": ["Mo 0.57", "Mo 0.56", "Mo 0.16", "Mo -0.12", "Mo -0.10"], "Bader_charges_e": ["Mo +0.12", "Al +1.82"], "one_electron_levels_in_the_gap_eV": {"HSE06": ["0.22: up, filled, 57% on Mo, 36% on Te, 7% on Al", "1.26: up, empty, 66% on Mo, 32% on Te", "1.50: up, empty, 78% on Mo, 22% on Te", "0.24: down, filled, 55% on Mo, 38% on Te, 7% on Al", "1.12: down, empty, 72% on Mo, 27% on Te", "1.49: down, empty, 76% on Mo, 24% on Te"], "r²SCAN+rVV10 with spin–orbit coupling": ["0.18 (×2): filled", "0.60: empty", "0.86: empty", "1.00 (×2): empty"]}, "nearest_atoms": ["Mo 0.35 -1.21 0.00", "Al -0.35 1.21 0.00", "Mo 2.49 -2.64 0.00", "Mo -1.80 -2.64 0.00", "Te 0.36 2.82 1.89", "Te 0.37 2.82 -1.89", "Te 2.27 -0.50 1.74", "Te 2.27 -0.50 -1.74", "Te -1.60 -0.55 1.80", "Te -1.60 -0.55 -1.80", "Mo -1.51 3.68 0.00", "Te 0.35 -3.41 1.71", "Te 0.35 -3.41 -1.71", "Mo -3.30 0.65 0.00", "Mo 2.11 3.77 0.00", "Te -3.23 2.64 1.81", "Te -3.23 2.64 -1.81", "Mo 4.07 0.55 0.00"], "next_states_found": [{"higher_by_eV": {"HSE06": 0.14}, "net_spin_μB": 1, "structure": "One Al lies in the sheet's middle plane, in a hollow, with 3 Mo at 2.39 (×2) and 2.49 Å and 6 Te at 2.68 (×2) and 2.75 (×4) Å."}, {"higher_by_eV": {"HSE06": 0.25}, "net_spin_μB": 3, "structure": "One Mo lies in the sheet's middle plane, in a hollow, with 2 Mo at 2.56 and 2.60 Å, 1 Al at 2.61 Å and 6 Te at 2.66 (×2), 2.75 (×2) and 2.81 (×2) Å. One Al lies 1.09 Å sideways from a site of Mo, with 4 Te at 2.58 (×2) and 2.76 (×2) Å and 3 Mo at 2.61, 2.68 and 2.86 Å. From it, that site's other neighbours are 2 Te at 3.75 Å."}]}, {"charge": -1, "method": "HSE06", "net_spin_μB": 0, "structure": "One Al lies in the sheet's middle plane, in a hollow, with 3 Mo at 2.42 Å and 6 Te at 2.72 Å.", "Bader_charges_e": ["Al +2.13"], "one_electron_levels_in_the_gap_eV": {"HSE06": ["0.02: filled, 69% on Mo, 29% on Te", "0.19 (×2): filled, 62% on Mo, 32% on Te, 6% on Al"], "r²SCAN+rVV10 with spin–orbit coupling": ["0.12 (×2): filled", "0.22 (×2): filled"]}, "charge_correction_eV": 0.63, "nearest_atoms": ["Al 0.00 0.00 -0.01", "Mo 2.10 -1.21 -0.01", "Mo 0.00 2.42 -0.01", "Mo -2.10 -1.21 -0.01", "Te -1.82 1.05 -1.74", "Te 1.82 1.05 -1.74", "Te 0.00 -2.10 -1.74", "Te -1.81 1.05 1.72", "Te 1.81 1.05 1.72", "Te 0.00 -2.10 1.72", "Mo 3.59 2.07 0.00", "Mo -3.59 2.07 0.00", "Mo 0.00 -4.14 0.00"], "next_states_found": [{"higher_by_eV": {"HSE06": 0.07}, "net_spin_μB": 0, "structure": "One Mo lies in the sheet's middle plane, in a hollow, with 1 Al at 2.51 Å, 2 Mo at 2.58 Å and 6 Te at 2.68 (×2), 2.73 (×2) and 2.79 (×2) Å. One Al lies 0.91 Å sideways from a site of Mo, with 3 Mo at 2.51, 2.76 and 3.06 Å and 4 Te at 2.57 (×2) and 2.83 (×2) Å. From it, that site's other neighbours are 2 Te at 3.51 Å. Its moments are opposed (a broken-symmetry state), so this isn't a true gap between multiplets."}, {"higher_by_eV": {"HSE06": 0.14}, "net_spin_μB": 0, "structure": "One Mo lies in the sheet's middle plane, in a hollow, with 1 Al at 2.50 Å, 2 Mo at 2.58 Å and 6 Te at 2.68 (×2), 2.72 (×2) and 2.78 (×2) Å. One Al lies 0.91 Å sideways from a site of Mo, with 3 Mo at 2.50, 2.76 and 3.07 Å and 4 Te at 2.57 (×2) and 2.84 (×2) Å. From it, that site's other neighbours are 2 Te at 3.49 Å."}]}], "lowest_neutral_shapes_of_the_search": [{"method": "r²SCAN+rVV10, roughly, in the small cell", "above_the_lowest_eV": 0.0, "net_spin_μB": 1, "structure": "One Al lies in the sheet's middle plane, in a hollow, with 3 Mo at 2.41 and 2.44 (×2) Å and 6 Te at 2.71 (×4) and 2.78 (×2) Å."}, {"method": "r²SCAN+rVV10, roughly, in the small cell", "above_the_lowest_eV": 0.01, "net_spin_μB": 1, "structure": "One Mo lies in the sheet's middle plane, in a hollow, with 1 Al at 2.53 Å, 2 Mo at 2.58 and 2.60 Å and 6 Te at 2.68 (×2), 2.74 (×2) and 2.81 (×2) Å. One Al lies 0.98 Å sideways from a site of Mo, with 3 Mo at 2.53, 2.72 and 2.96 Å and 4 Te at 2.60 (×2) and 2.81 (×2) Å. From it, that site's other neighbours are 2 Te at 3.60 Å. Of the host's atoms, these have drawn together: Mo–Mo from 3.54 to 3.19 Å."}, {"method": "r²SCAN+rVV10, roughly, in the small cell", "above_the_lowest_eV": 1.03, "net_spin_μB": 1, "structure": "One Al lies 0.93 Å from the sheet's middle plane, in a hollow, with 3 Mo at 2.39, 2.55 and 2.81 Å and 4 Te at 2.46, 2.63 and 2.76 (×2) Å. Of the host's atoms, these have drawn together: Mo–Mo from 3.54 to 3.09 Å and Mo–Mo from 3.54 to 3.13 Å. Of the host's atoms, these have drawn apart: Mo–Te from 2.72 to 4.24 Å."}], "run_times": ["r²SCAN+rVV10 single point in our DFT code (36 atoms): 14 s on 4 vCPUs (AMD EPYC).", "r²SCAN+rVV10 rough relaxations of the search, up to eight in turn, in our DFT code, 21 runs (37 atoms): 89 to 2,225 s each on 4 vCPUs (AMD EPYC 9755).", "relaxations with a learned potential, and not DFT (37 atoms): 3 s on one shared H100.", "relaxations with the learned potential PET-MAD, and not DFT (37 atoms): 149 s on 16 vCPUs (AMD EPYC).", "r²SCAN+rVV10 single point in our DFT code, 7 runs (108 to 109 atoms): 43 to 260 s each on 16 vCPUs (AMD EPYC, AMD EPYC 9755, Intel Xeon 6975P-C).", "r²SCAN+rVV10 relaxation in our DFT code, 17 runs (109 atoms): 122 to 508 s each on 16 vCPUs (AMD EPYC 9755, Intel Xeon 6975P-C, Intel Xeon Platinum 8488C).", "HSE06 single point in our DFT code (108 atoms): 14 s on one H100.", "HSE06 relaxation in our DFT code, 18 runs (109 atoms): 15 to 47 s each on one H100.", "HSE06 search for a lower electronic state in our DFT code, 6 runs (109 atoms): 51 to 65 s each on one H100.", "r²SCAN+rVV10 search for a lower electronic state in our DFT code, 7 runs (109 atoms): 624 to 2,007 s each on 16 vCPUs (AMD EPYC 9755, Intel Xeon 6975P-C).", "screened hybrid single point in our DFT code (108 atoms): 31 s on one H200.", "screened hybrid single point with a search for a lower electronic state in our DFT code, 5 runs (109 atoms): 57 to 169 s each on one H100.", "rev-vdW-DF2 single point in our DFT code (108 atoms): 26 s on 16 vCPUs (AMD EPYC).", "rev-vdW-DF2 relaxation with a search for a lower electronic state in our DFT code, 5 runs (109 atoms): 100 to 433 s each on 16 vCPUs (AMD EPYC 9755, Intel Xeon 6975P-C).", "r²SCAN+rVV10 spin–orbit single point in our DFT code (108 atoms): 15 s on one H200.", "r²SCAN+rVV10 spin–orbit single point with a search for a lower electronic state in our DFT code, 5 runs (109 atoms): 26 to 71 s each on one H100."]}